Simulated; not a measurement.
{"formula": "Mg6PtIn", "space_group": "R-3m", "property": "optical response and colour of a metal", "method": {"name": "r²SCAN", "program": "dft", "known_error": "In our tests on 21 metals, its reflectance near 633 nm missed the measured one by 4 percentage points in the median, but by 19 to 28 in copper, TiN and AuAl₂, and in an earlier test by 38 in VN."}, "notes": ["The spectrum is that of independent particles, without local fields or spin–orbit coupling. The free electrons' damping isn't calculated, but taken as 0.1 eV. The transitions between bands are smeared by 0.1 eV, and their lifetimes, which would smooth peaks and dips, are left out.", "A reflectance is a flat surface's at normal incidence, and the colour is that of its mirror reflection in daylight. They and ε are means over polarisations. The film is free-standing and has that mean ε, and the sunlight is AM1.5G. The sphere is far smaller than the wavelength, and a value for a range is a mean over photon energy.", "The lowest plasmon is taken as the first energy at which ε₁ rises through zero with an ε₂ under 2, or under 5 if that zero is sharp. The strongest peak of energy loss can lie far higher. Over 8 eV ε₁ often grazes zero, so the plasmon can be many eV wide, and another zero could have counted. Its energy hasn't been tested against measurement."], "structure": {"cell": {"a": 4.784, "c": 23.505}, "sites": [["Mg", "6c", 0, 0, 0.117], ["Mg", "6c", 0, 0, 0.2511], ["Mg", "6c", 0, 0, 0.3695], ["Pt", "3a", 0, 0, 0], ["In", "3b", 0, 0, 0.5]], "relaxed_in": "r²SCAN", "starting_structure": "a calculated one from the Alexandria database"}, "values": {"unscreened_plasma_energy_of_free_electrons_eV": 5.73, "least_unscreened_plasma_energy_over_polarisations_eV": 5.2, "polarisation_of_plasmon_and_onset": "across c", "lowest_plasmon_eV": 12.06, "interband_onset_eV": null, "reflectance_percent": {"450 nm": 72, "550 nm": 75, "633 nm": 75, "650 nm": 76}, "permittivity_at_633_nm": {"ε1": -22, "ε2": 26}, "interband_ε2": {"0.5 eV": 67, "0.75 eV": 46, "1 eV": 34, "1.25 eV": 32, "1.5 eV": 49, "2 eV": 25, "3 eV": 9.6, "5 eV": 3.0}, "plasmonic_quality_−ε1/ε2_at_633_nm": 0.84, "colour_CIELAB": {"L*": 89, "a*": 0, "b*": 2, "C*": 2}, "sunlight_absorbed_by_an_opaque_piece_percent": 27, "daylight_through_a_10_nm_film_percent": 17, "width_of_hyperbolic_range_eV": 0.0, "absorption_of_a_small_sphere_in_water_um2_per_um3": {"400 to 700 nm": 11, "700 to 1350 nm": 3.3}, "mean_interband_ε2_from_800_to_2500_nm": 42}, "ground_state": {"method": "r²SCAN", "program": "dft", "energy_above_hull_meV_per_atom": 73, "magnetic_order": "none"}, "notes_on_the_results": {"notes": ["The free electrons' plasma energy is 5.73 eV (6.0 across c and 5.2 along c). The plasmon is given for light polarised across c, where the crystal conducts best. With the transitions between bands, the lowest plasmon lies at 12.06 eV, where that polarisation's ε₁ rises through zero and ε₂, with the free electrons' part, is 0.36.", "Up to 8 eV, the mean ε₂ of the transitions between bands has a local peak of 50 at 1.6 eV. For light polarised across c, the ε₂ of the transitions between bands is already over 1 at 0.3 eV, the lowest energy that is looked at, so no onset is given. A clear window, in which it stays under 1 just above the plasmon, is looked for only where the plasmon lies under 5 eV.", "At 633 nm, depending on the polarisation, it reflects 75% across c and 77% along c, a contrast of 3 points by the unrounded values.", "The absorption of a small sphere of it in water has no strong, clear peak between 0.5 and 5 eV, but rises to 150 μm² per μm³ by 5 eV. The sphere's plasmon needs ε₁ near −3.5 and a small ε₂.", "From 1.13 eV to 1.47 eV, ε₁ is negative for one polarisation and positive for another. But to count as hyperbolic it has to be larger in size than ε₂ in both, and no such range is 0.05 eV wide. Within that stretch it comes nearest at 1.25 eV, where ε is −5.7 + 30i across c and 7.3 + 40i along c."]}, "run_times": {"this_property": ["r²SCAN single point with independent-particle optics (8 atoms, 500 k-points, 98 bands, k·p interpolation between the k-points): 72 s on 4 vCPUs (Intel Xeon)."]}}